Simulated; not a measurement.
{"material": "amorphous SiO₂/largely crystalline HfO₂ with an oxide layer of 75% Ca and 25% In", "family": "dipole layers between amorphous silica and largely crystalline hafnia", "design": {"dopant": "In", "codopant": "Ca", "share": 75}, "added_cations_1e14_per_cm2": {"Ca": 5.44, "In": 1.81}, "method": "Learned potentials made this structure. NEP89 quenched the two films, and PET-MAD relaxed them, and then, with every mass set to 25 u, melted the middle of the stack at 5000 K, held it at 3200 K for 4.5 ps, cooled it to 1400 K in 9 ps and then to 100 K, and relaxed it. r²SCAN at 500 eV (PAW, Γ point, dipole correction) then relaxed it for up to 12 steps, towards 0.12 eV/Å. Atoms tagged 0 stayed where the potentials put them, and those tagged 2 moved as one body. The undoped stacks' and crystalline oxides' values were calculated beforehand in the DFT code, with the same PAW files. A threshold shift is the vacuum step of a blank, which is the same stack with a layer of HfO₂, less this stack's.", "check_against_measurements": "This method missed its check: for six elements, differences between mean shifts were 0.32 V off, where 0.25 was allowed and predicting no change gives 0.44. That supports a large change's direction, and not its size. The other quantities are unchecked. No measured shift was compared for Ca. No measured shift was compared for In.", "limits": "There is no silicon channel, gate metal or fixed charge, and the layer was put at the interface by hand. The potentials have no explicit long-range electrostatics. PET-MAD's energies favour large dipoles more than r²SCAN's do, so it probably exaggerates differences between layers. The slab's free faces can set its gap. The melt's height is fixed by an assumed volume for each oxide, which the added thickness mostly repeats.", "note": "This is one small glass. Its step scatters from glass to glass by 0.6 to 1.2 V, depending on the layer, so only the mean of many is a prediction. A state's shares are as the DFT code divides it among the atoms, and another division would give other shares.", "zero_of_the_shifts": "The blank only adds HfO₂ to HfO₂, which should shift nothing, yet its vacuum step lies 0.26 ± 0.05 V from that of the stack with no layer, for an unknown cause. So the zero of these shifts is unsure by about that much, and those from the blank were mostly more negative than the measured ones.", "threshold_shift_of_all_cells_V": {"mean": -0.703, "standard_error": 0.071, "cells": 127, "mean_from_the_stack_with_no_layer": -0.442}, "r2SCAN": {"vacuum_step_hafnia_less_silica_eV": -2.611, "slab_gap_eV": 2.74, "highest_filled_state_shares": {"O": 0.94, "Si": 0.04, "Hf": 0.0, "Ca": 0.02, "In": 0.0}, "lowest_empty_state_shares": {"O": 0.4, "Si": 0.0, "Hf": 0.59, "Ca": 0.0, "In": 0.0}, "threshold_shift_V": 1.087, "largest_force_left_eV_per_angstrom": 0.091, "dopants": {"Ca": {"effective_coordination_number": 4.82, "oxygen_bond_angstrom": 2.376, "share_of_its_oxygens_on_Si": 0.7, "share_of_its_oxygens_on_Hf": 0.33}, "In": {"effective_coordination_number": 4.39, "oxygen_bond_angstrom": 2.102, "share_of_its_oxygens_on_Si": 0.5, "share_of_its_oxygens_on_Hf": 0.38}}, "Si_O_Si_bridges": 41, "oxygens_on_one_Si": 14, "O_O_bonds": 0}, "structure_from_the_learned_potentials": {"cell_angstrom": [10.5, 10.5, 29.0], "elements": "O Si Si O O O Si O O O O Si O Si Si O Si Si O O O Si Si O O O O O O O O O Si O O O Si Si O O O Si O O O O Si O Si O Si O O O O Si O O Si Si O O Si Si O O Si O Si O O O Hf O O Hf O O Hf O O O Hf Hf Hf O O Hf O O Hf O O Hf O O O Hf O O O O O O Hf Hf O O O O O O O O O O O Hf Hf O O O O O O Hf Hf O O Hf O O Hf Hf Hf O O O O Hf O Hf Hf Hf O Ca O Ca O O O O In In O Ca Ca Ca O O Ca", "tags": "11011110011110101111101110110111100101000000001100000110011111001001000012212211222112212211122211111112211121121222122111212212221122222111122111111111111111111", "positions_angstrom": [[1.511, 2.519, 9.604], [2.045, 8.431, 9.525], [0.545, 3.571, 8.979], [3.372, 2.057, 12.716], [10.272, 4.418, 10.188], [8.257, 5.332, 12.038], [7.554, 3.501, 14.65], [4.433, 6.752, 5.392], [5.133, 9.379, 5.888], [9.993, 0.541, 10.669], [4.869, 5.576, 9.633], [9.566, 5.625, 10.989], [8.562, 8.855, 14.548], [8.955, 9.348, 7.028], [7.029, 9.408, 11.516], [5.259, 4.156, 5.448], [1.387, 6.321, 13.082], [8.971, 10.035, 13.576], [2.508, 0.083, 14.462], [5.05, 2.005, 9.999], [5.461, 5.17, 12.369], [8.358, 6.497, 8.282], [2.187, 1.115, 13.311], [6.984, 3.276, 13.093], [6.474, 8.101, 12.258], [4.256, 7.725, 7.829], [8.922, 6.554, 9.804], [0.895, 6.628, 14.625], [6.817, 6.023, 8.206], [9.266, 0.787, 14.617], [10.283, 9.528, 12.811], [7.733, 10.437, 12.603], [5.939, 0.806, 9.543], [9.848, 2.943, 8.004], [9.446, 10.3, 8.242], [1.792, 0.28, 11.916], [4.066, 5.213, 5.826], [0.471, 9.993, 11.431], [5.896, 3.523, 7.858], [5.955, 1.586, 5.933], [10.474, 4.151, 5.715], [6.244, 3.152, 6.312], [1.408, 8.662, 8.065], [2.59, 8.597, 5.825], [10.284, 9.016, 6.103], [8.441, 7.936, 7.602], [6.852, 4.442, 11.897], [0.781, 8.695, 10.529], [6.064, 0.06, 6.546], [7.864, 3.404, 6.126], [1.165, 8.214, 6.532], [2.559, 4.74, 5.378], [1.379, 4.453, 7.881], [7.558, 1.104, 9.493], [5.788, 10.086, 10.7], [1.242, 4.994, 6.33], [0.971, 6.608, 6.361], [2.636, 6.842, 9.577], [10.181, 2.16, 14.691], [8.796, 0.08, 9.68], [8.179, 9.217, 10.365], [6.871, 4.164, 10.274], [9.262, 3.897, 6.79], [3.867, 6.323, 8.619], [3.235, 9.346, 10.013], [5.434, 0.229, 8.046], [4.122, 8.143, 6.231], [0.851, 2.055, 13.598], [6.134, 4.733, 8.919], [9.126, 5.378, 7.432], [7.634, 10.082, 6.389], [3.843, 5.244, 7.425], [3.766, 2.345, 18.314], [5.534, 7.663, 21.805], [5.532, 10.386, 21.612], [0.3, 2.316, 18.126], [9.033, 7.662, 21.804], [7.285, 5.176, 23.566], [0.245, 7.54, 18.401], [8.857, 0.941, 17.846], [9.036, 10.386, 21.612], [0.283, 2.735, 23.616], [9.033, 3.883, 23.193], [9.011, 4.816, 19.492], [7.27, 2.426, 17.944], [3.782, 5.177, 23.567], [9.031, 2.412, 21.804], [3.532, 7.378, 18.054], [3.782, 7.985, 23.619], [7.283, 2.735, 23.622], [9.024, 10.199, 19.444], [0.303, 3.727, 19.68], [9.126, 6.203, 17.994], [9.035, 9.132, 23.195], [0.284, 7.984, 23.618], [0.284, 10.427, 23.569], [1.837, 6.151, 17.932], [2.01, 4.845, 19.514], [7.202, 3.735, 19.571], [3.789, 3.717, 19.789], [7.3, 6.237, 19.947], [6.878, 7.851, 16.31], [0.3, 9.006, 19.783], [0.282, 5.177, 23.567], [2.034, 3.882, 23.193], [7.446, 7.396, 18.072], [3.847, 7.051, 16.143], [2.111, 1.031, 18.013], [7.283, 10.425, 23.569], [3.785, 1.04, 19.958], [5.378, 3.682, 17.77], [9.035, 5.136, 21.609], [7.047, 5.003, 15.118], [2.034, 10.385, 21.612], [5.534, 5.137, 21.61], [5.534, 2.412, 21.806], [7.316, 1.033, 19.94], [5.534, 3.883, 23.194], [7.283, 6.548, 22.093], [3.69, 6.277, 19.874], [5.521, 1.077, 17.932], [0.288, 6.265, 19.991], [2.034, 2.411, 21.804], [0.388, 2.433, 16.111], [3.784, 2.736, 23.619], [3.783, 1.296, 22.095], [5.528, 4.919, 19.522], [7.284, 7.984, 23.62], [2.033, 5.136, 21.61], [2.034, 9.132, 23.194], [9.048, 3.468, 17.924], [5.534, 6.343, 18.05], [0.282, 6.547, 22.092], [5.534, 9.133, 23.195], [0.282, 1.296, 22.094], [2.033, 7.663, 21.802], [3.783, 10.426, 23.57], [0.219, 1.002, 19.816], [2.106, 3.529, 17.87], [2.06, 10.123, 19.398], [1.89, 8.678, 17.813], [7.282, 1.297, 22.095], [3.783, 6.548, 22.092], [5.568, 10.35, 19.532], [0.123, 6.321, 12.003], [2.342, 8.442, 14.844], [3.994, 9.08, 19.153], [3.057, 1.252, 10.283], [9.155, 8.758, 17.864], [2.546, 7.43, 12.765], [7.165, 2.469, 15.87], [3.883, 4.128, 15.223], [5.224, 5.355, 16.111], [3.903, 3.972, 13.138], [2.024, 4.822, 13.184], [4.314, 7.822, 11.428], [7.546, 7.013, 14.009], [7.866, 9.987, 16.24], [9.184, 3.43, 14.449], [7.08, 9.063, 19.2], [1.708, 4.702, 15.614]]}, "structure_after_r2SCAN": {"cell_angstrom": [10.5, 10.5, 29.0], "elements": "O Si Si O O O Si O O O O Si O Si Si O Si Si O O O Si Si O O O O O O O O O Si O O O Si Si O O O Si O O O O Si O Si O Si O O O O Si O O Si Si O O Si Si O O Si O Si O O O Hf O O Hf O O Hf O O O Hf Hf Hf O O Hf O O Hf O O Hf O O O Hf O O O O O O Hf Hf O O O O O O O O O O O Hf Hf O O O O O O Hf Hf O O Hf O O Hf Hf Hf O O O O Hf O Hf Hf Hf O Ca O Ca O O O O In In O Ca Ca Ca O O Ca", "tags": "11011110011110101111101110110111100101000000001100000110011111001001000012212211222112212211122211111112211121121222122111212212221122222111122111111111111111111", "positions_angstrom": [[1.494, 2.517, 9.619], [2.077, 8.425, 9.506], [0.545, 3.571, 8.979], [3.334, 2.244, 12.589], [10.285, 4.435, 10.184], [8.237, 5.282, 11.985], [7.402, 3.53, 14.439], [4.433, 6.752, 5.392], [5.133, 9.379, 5.888], [10.026, 0.562, 10.676], [4.867, 5.569, 9.627], [9.529, 5.618, 10.944], [8.705, 8.913, 14.599], [8.955, 9.348, 7.028], [7.123, 9.313, 11.506], [5.259, 4.156, 5.448], [1.313, 6.451, 12.96], [9.066, 10.039, 13.548], [2.425, 0.434, 14.448], [5.088, 1.913, 10.07], [5.427, 5.337, 12.242], [8.358, 6.497, 8.282], [2.146, 1.318, 13.167], [6.752, 3.278, 12.934], [6.645, 7.993, 12.261], [4.256, 7.725, 7.829], [8.888, 6.567, 9.801], [0.723, 6.743, 14.475], [6.817, 6.023, 8.206], [9.282, 0.875, 14.462], [10.404, 9.54, 12.811], [7.782, 10.366, 12.607], [5.963, 0.731, 9.562], [9.848, 2.943, 8.004], [9.446, 10.3, 8.242], [1.87, 0.311, 11.861], [4.066, 5.213, 5.826], [0.541, 10.024, 11.394], [5.896, 3.523, 7.858], [5.955, 1.586, 5.933], [10.474, 4.151, 5.715], [6.244, 3.152, 6.312], [1.408, 8.662, 8.065], [2.59, 8.597, 5.825], [10.284, 9.016, 6.103], [8.441, 7.936, 7.602], [6.775, 4.498, 11.819], [0.82, 8.721, 10.508], [6.064, 0.06, 6.546], [7.864, 3.404, 6.126], [1.165, 8.214, 6.532], [2.559, 4.74, 5.378], [1.379, 4.453, 7.881], [7.572, 1.057, 9.529], [5.862, 9.948, 10.682], [1.242, 4.994, 6.33], [0.971, 6.608, 6.361], [2.637, 6.833, 9.577], [10.09, 2.296, 14.38], [8.837, 0.071, 9.688], [8.293, 9.183, 10.378], [6.863, 4.138, 10.237], [9.262, 3.897, 6.79], [3.867, 6.323, 8.619], [3.282, 9.329, 9.983], [5.434, 0.229, 8.046], [4.122, 8.143, 6.231], [0.747, 2.201, 13.278], [6.134, 4.733, 8.919], [9.126, 5.378, 7.432], [7.634, 10.082, 6.389], [3.843, 5.244, 7.425], [3.549, 2.362, 17.92], [5.275, 7.674, 21.376], [5.273, 10.398, 21.183], [0.073, 2.35, 17.749], [8.774, 7.674, 21.375], [7.026, 5.188, 23.138], [-0.002, 7.562, 17.946], [8.642, 0.924, 17.449], [8.777, 10.397, 21.184], [0.024, 2.747, 23.188], [8.774, 3.895, 22.765], [8.794, 4.839, 19.07], [7.007, 2.433, 17.666], [3.523, 5.189, 23.138], [8.772, 2.424, 21.375], [3.3, 7.467, 17.644], [3.523, 7.997, 23.19], [7.024, 2.746, 23.193], [8.77, 10.196, 19.014], [0.097, 3.762, 19.263], [8.9, 6.193, 17.536], [8.776, 9.144, 22.766], [0.025, 7.996, 23.189], [0.025, 10.439, 23.14], [1.654, 6.192, 17.48], [1.81, 4.888, 19.09], [6.999, 3.796, 19.251], [3.542, 3.739, 19.418], [7.067, 6.298, 19.493], [6.663, 7.685, 15.803], [0.033, 9.015, 19.356], [0.023, 5.189, 23.138], [1.775, 3.894, 22.764], [7.223, 7.38, 17.657], [3.719, 7.614, 15.76], [1.831, 1.057, 17.627], [7.024, 10.437, 23.14], [3.544, 1.067, 19.54], [5.199, 3.546, 17.531], [8.776, 5.148, 21.18], [7.059, 5.068, 14.872], [1.775, 10.397, 21.183], [5.275, 5.148, 21.182], [5.275, 2.423, 21.377], [7.042, 1.053, 19.514], [5.275, 3.895, 22.765], [7.024, 6.559, 21.664], [3.455, 6.298, 19.476], [5.293, 0.977, 17.474], [0.051, 6.3, 19.547], [1.775, 2.423, 21.375], [0.282, 2.67, 15.779], [3.524, 2.747, 23.191], [3.524, 1.308, 21.666], [5.272, 4.924, 19.077], [7.025, 7.996, 23.192], [1.773, 5.148, 21.182], [1.775, 9.144, 22.766], [8.795, 3.45, 17.577], [5.251, 6.368, 17.615], [0.023, 6.558, 21.664], [5.275, 9.145, 22.766], [0.023, 1.308, 21.665], [1.774, 7.675, 21.373], [3.524, 10.438, 23.141], [-0.047, 1.012, 19.43], [1.935, 3.563, 17.491], [1.774, 10.147, 18.983], [1.61, 8.74, 17.391], [7.023, 1.309, 21.666], [3.524, 6.559, 21.664], [5.286, 10.338, 19.103], [-0.021, 6.446, 11.968], [2.015, 8.769, 14.624], [3.683, 9.1, 18.813], [3.07, 1.221, 10.123], [8.859, 8.733, 17.496], [2.475, 7.555, 12.671], [7.004, 2.429, 15.578], [3.905, 4.649, 14.976], [5.246, 6.122, 15.369], [3.841, 4.16, 12.945], [1.925, 4.948, 13.006], [4.402, 7.834, 11.405], [8.188, 6.893, 13.828], [7.433, 10.184, 15.84], [9.014, 3.474, 14.127], [6.769, 9.074, 18.7], [1.639, 4.798, 15.388]]}, "run_times": ["melt and quench of 2 cells with the learned potential PET-MAD, 64 runs (161 atoms): 2,178 to 7,550 s each on 4 vCPUs (AMD EPYC, Intel Xeon).", "r²SCAN relaxation, 127 runs (161 atoms): 115 to 838 s each on 16 vCPUs (AMD EPYC, Intel Xeon).", "HSE06 single point, 4 runs (161 atoms): 594 to 730 s each on 16 vCPUs (AMD EPYC)."]}